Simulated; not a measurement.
{"material": "amorphous SiO₂/largely crystalline HfO₂ with an oxide layer of 50% La and 50% Th", "family": "dipole layers between amorphous silica and largely crystalline hafnia", "design": {"dopant": "Th", "codopant": "La", "share": 50}, "added_cations_1e14_per_cm2": {"La": 3.63, "Th": 3.63}, "method": "Learned potentials made this structure. NEP89 quenched the two films, and PET-MAD relaxed them, and then, with every mass set to 25 u, melted the middle of the stack at 5000 K, held it at 3200 K for 4.5 ps, cooled it to 1400 K in 9 ps and then to 100 K, and relaxed it. r²SCAN at 500 eV (PAW, Γ point, dipole correction) then relaxed it for up to 12 steps, towards 0.12 eV/Å. Atoms tagged 0 stayed where the potentials put them, and those tagged 2 moved as one body. The undoped stacks' and crystalline oxides' values were calculated beforehand in the DFT code, with the same PAW files. A threshold shift is the vacuum step of a blank, which is the same stack with a layer of HfO₂, less this stack's.", "check_against_measurements": "This method missed its check: for six elements, differences between mean shifts were 0.32 V off, where 0.25 was allowed and predicting no change gives 0.44. That supports a large change's direction, and not its size. The other quantities are unchecked. No measured shift was compared for Th.", "limits": "There is no silicon channel, gate metal or fixed charge, and the layer was put at the interface by hand. The potentials have no explicit long-range electrostatics. PET-MAD's energies favour large dipoles more than r²SCAN's do, so it probably exaggerates differences between layers. The slab's free faces can set its gap. The melt's height is fixed by an assumed volume for each oxide, which the added thickness mostly repeats.", "note": "This is one small glass. Its step scatters from glass to glass by 0.6 to 1.2 V, depending on the layer, so only the mean of many is a prediction. A state's shares are as the DFT code divides it among the atoms, and another division would give other shares.", "zero_of_the_shifts": "The blank only adds HfO₂ to HfO₂, which should shift nothing, yet its vacuum step lies 0.26 ± 0.05 V from that of the stack with no layer, for an unknown cause. So the zero of these shifts is unsure by about that much, and those from the blank were mostly more negative than the measured ones.", "threshold_shift_of_all_cells_V": {"mean": -0.472, "standard_error": 0.069, "cells": 128, "mean_from_the_stack_with_no_layer": -0.207}, "r2SCAN": {"vacuum_step_hafnia_less_silica_eV": -1.625, "slab_gap_eV": 4.018, "highest_filled_state_shares": {"O": 0.92, "Si": 0.0, "Hf": 0.02, "Th": 0.04, "La": 0.02}, "lowest_empty_state_shares": {"O": 0.4, "Si": 0.0, "Hf": 0.6, "Th": 0.0, "La": 0.0}, "threshold_shift_V": 0.197, "largest_force_left_eV_per_angstrom": 0.086, "dopants": {"La": {"effective_coordination_number": 5.84, "oxygen_bond_angstrom": 2.471, "share_of_its_oxygens_on_Si": 0.14, "share_of_its_oxygens_on_Hf": 0.67}, "Th": {"effective_coordination_number": 5.29, "oxygen_bond_angstrom": 2.302, "share_of_its_oxygens_on_Si": 0.47, "share_of_its_oxygens_on_Hf": 0.37}}, "Si_O_Si_bridges": 43, "oxygens_on_one_Si": 10, "O_O_bonds": 0}, "structure_from_the_learned_potentials": {"cell_angstrom": [10.5, 10.5, 30.0], "elements": "O Si Si Si O O O Si O O O Si Si O Si O Si Si Si O Si O O Si O O O Si Si O O O O O Si O O Si O O Si O O O O Si O O Si O O O O Si O Si O O O Si Si O O Si O O O O O O O O O O O O O O O Hf O O O Hf O O O Hf O O Hf O Hf O O O O Hf O O O Hf O O Hf O O Hf Hf Hf O O O Hf O Hf O O O O O Hf Hf Hf Hf O O O Hf Hf O O Hf O O O Hf Hf Hf O Hf O O O O O O O O O O Th Th La La O O Th O O O O O La Th La", "tags": "0011110000011011100100011010011000111010011111001101010011111000110111101221211111121212122121112112222112212112212122121212211112221222112122211111111111111111111111", "positions_angstrom": [[3.377, 3.662, 6.077], [4.443, 4.417, 7.061], [7.202, 6.614, 9.223], [2.298, 9.637, 14.635], [6.109, 8.628, 13.2], [0.178, 6.996, 13.996], [4.053, 10.207, 8.526], [3.452, 9.07, 7.523], [10.32, 10.194, 5.89], [0.429, 7.787, 7.174], [9.6, 4.135, 7.388], [4.631, 8.702, 12.574], [4.082, 10.494, 10.141], [0.727, 4.237, 5.433], [5.606, 1.985, 11.458], [3.725, 9.414, 13.773], [0.551, 8.066, 12.822], [1.226, 7.245, 8.522], [0.24, 4.218, 8.507], [2.61, 5.44, 13.491], [5.361, 7.169, 7.005], [0.87, 9.965, 8.345], [9.397, 2.346, 5.4], [9.553, 8.544, 10.273], [0.528, 1.418, 10.201], [4.699, 8.564, 6.619], [9.516, 2.551, 12.382], [9.644, 3.925, 5.802], [10.428, 0.563, 9.02], [2.154, 8.407, 15.701], [9.33, 10.082, 9.759], [4.219, 6.012, 6.938], [7.773, 5.666, 8.033], [6.551, 6.678, 6.013], [1.888, 1.827, 10.936], [5.016, 3.539, 11.22], [10.295, 3.88, 10.044], [0.819, 9.331, 6.845], [5.21, 1.223, 12.802], [2.749, 7.837, 8.36], [1.814, 3.294, 6.28], [8.286, 7.698, 9.762], [1.079, 9.43, 13.54], [4.261, 7.101, 12.402], [7.364, 3.798, 13.215], [2.863, 6.237, 12.148], [6.019, 4.172, 6.668], [0.948, 5.666, 8.618], [7.944, 2.371, 12.726], [5.126, 1.2, 10.133], [9.992, 1.498, 7.767], [9.763, 8.449, 11.898], [1.41, 1.772, 5.869], [3.834, 3.993, 10.171], [2.364, 9.515, 6.394], [7.235, 5.285, 6.523], [7.903, 1.317, 13.944], [2.768, 2.814, 10.092], [0.427, 7.878, 9.763], [10.447, 3.664, 11.658], [9.704, 5.678, 13.887], [4.112, 3.984, 8.586], [5.928, 7.349, 8.533], [10.37, 1.303, 6.186], [6.742, 5.768, 10.49], [2.726, 0.445, 10.985], [1.483, 3.366, 7.878], [9.821, 4.445, 14.904], [4.542, 9.241, 11.053], [10.136, 5.085, 12.367], [3.179, 5.354, 10.806], [8.346, 4.826, 5.407], [8.91, 9.296, 20.318], [3.407, 5.348, 22.783], [10.406, 0.097, 22.78], [8.63, 1.86, 20.788], [6.905, 7.875, 22.592], [3.245, 6.646, 18.987], [4.787, 0.194, 16.887], [1.646, 5.328, 19.147], [5.035, 3.932, 20.525], [1.69, 1.405, 20.96], [2.194, 0.617, 15.276], [10.407, 3.874, 24.168], [1.584, 9.205, 20.83], [8.655, 2.58, 24.54], [3.253, 1.452, 18.83], [1.656, 1.21, 23.062], [1.622, 6.634, 20.924], [5.155, 7.832, 24.548], [3.407, 3.872, 24.165], [5.572, 2.126, 15.368], [5.158, 1.209, 23.062], [6.521, 9.643, 19.397], [10.231, 4.192, 19.098], [5.074, 1.354, 20.857], [3.405, 2.621, 22.579], [7.316, 7.499, 16.672], [3.604, 9.464, 19.319], [1.66, 5.02, 24.599], [3.406, 0.094, 22.777], [8.656, 6.466, 23.08], [1.655, 2.58, 24.533], [4.886, 4.242, 16.766], [0.678, 7.702, 16.973], [8.656, 10.277, 24.596], [10.407, 5.35, 22.787], [8.745, 5.567, 18.901], [10.405, 9.129, 24.175], [1.769, 0.066, 19.362], [6.57, 1.798, 18.643], [5.156, 2.579, 24.534], [10.399, 2.625, 22.581], [6.716, 2.7, 20.453], [5.157, 5.019, 24.598], [10.439, 8.072, 20.47], [10.397, 7.876, 22.594], [8.654, 7.834, 24.554], [5.244, 7.173, 20.818], [6.905, 2.623, 22.58], [7.426, 4.42, 19.751], [8.656, 1.213, 23.065], [7.184, 8.179, 20.502], [5.158, 6.461, 23.076], [6.908, 3.872, 24.168], [3.084, 3.992, 18.661], [0.631, 9.224, 18.339], [8.73, 6.7, 20.882], [3.313, 7.895, 20.505], [3.406, 9.128, 24.172], [6.908, 5.348, 22.784], [1.657, 10.275, 24.593], [0.018, 2.651, 20.414], [5.155, 10.275, 24.594], [1.654, 7.833, 24.546], [8.658, 5.021, 24.6], [5.087, 0.306, 18.833], [3.361, 2.86, 20.41], [6.906, 9.127, 24.174], [10.49, 6.788, 18.867], [1.656, 6.462, 23.076], [6.907, 0.095, 22.78], [3.404, 7.873, 22.591], [9.354, 7.634, 16.442], [1.653, 3.94, 20.731], [7.838, 5.394, 17.133], [1.759, 7.406, 11.945], [1.612, 5.931, 17.051], [5.398, 6.971, 16.558], [7.335, 7.232, 18.709], [7.311, 9.488, 16.358], [3.509, 5.709, 15.535], [6.47, 5.896, 12.67], [0.24, 2.36, 15.018], [7.198, 3.708, 15.638], [9.054, 1.955, 16.48], [0.213, 1.342, 18.9], [3.688, 2.3, 16.576], [8.2, 6.294, 14.021], [7.225, 2.021, 11.33], [2.266, 3.563, 15.58], [5.343, 5.213, 14.332], [1.357, 2.863, 12.11], [8.606, 0.439, 18.116], [6.082, 0.105, 14.73], [5.277, 5.488, 18.703]]}, "structure_after_r2SCAN": {"cell_angstrom": [10.5, 10.5, 30.0], "elements": "O Si Si Si O O O Si O O O Si Si O Si O Si Si Si O Si O O Si O O O Si Si O O O O O Si O O Si O O Si O O O O Si O O Si O O O O Si O Si O O O Si Si O O Si O O O O O O O O O O O O O O O Hf O O O Hf O O O Hf O O Hf O Hf O O O O Hf O O O Hf O O Hf O O Hf Hf Hf O O O Hf O Hf O O O O O Hf Hf Hf Hf O O O Hf Hf O O Hf O O O Hf Hf Hf O Hf O O O O O O O O O O Th Th La La O O Th O O O O O La Th La", "tags": "0011110000011011100100011010011000111010011111001101010011111000110111101221211111121212122121112112222112212112212122121212211112221222112122211111111111111111111111", "positions_angstrom": [[3.377, 3.662, 6.077], [4.443, 4.417, 7.061], [7.201, 6.611, 9.225], [2.552, 9.448, 14.508], [6.275, 8.343, 12.983], [0.232, 6.933, 13.936], [4.053, 10.207, 8.526], [3.452, 9.07, 7.523], [10.32, 10.194, 5.89], [0.429, 7.787, 7.174], [9.6, 4.135, 7.388], [4.778, 8.479, 12.406], [4.144, 10.433, 10.14], [0.727, 4.237, 5.433], [5.716, 1.904, 11.425], [3.934, 9.222, 13.614], [0.634, 7.992, 12.764], [1.226, 7.245, 8.522], [0.24, 4.218, 8.507], [2.551, 5.418, 13.48], [5.361, 7.169, 7.005], [0.87, 9.965, 8.345], [9.397, 2.346, 5.4], [9.554, 8.546, 10.28], [0.603, 1.374, 10.193], [4.699, 8.564, 6.619], [9.664, 2.422, 12.295], [9.644, 3.925, 5.802], [10.428, 0.563, 9.02], [2.473, 8.2, 15.552], [9.332, 10.089, 9.774], [4.219, 6.012, 6.938], [7.773, 5.666, 8.033], [6.551, 6.678, 6.013], [1.971, 1.751, 10.917], [5.085, 3.445, 11.186], [10.318, 3.847, 10.032], [0.819, 9.331, 6.845], [5.38, 1.087, 12.748], [2.749, 7.837, 8.36], [1.814, 3.294, 6.28], [8.281, 7.693, 9.784], [1.255, 9.316, 13.497], [4.338, 6.909, 12.266], [7.614, 3.633, 13.304], [2.886, 6.124, 12.11], [6.019, 4.172, 6.668], [0.948, 5.666, 8.618], [8.102, 2.224, 12.666], [5.236, 1.098, 10.116], [9.992, 1.498, 7.767], [9.821, 8.44, 11.902], [1.41, 1.772, 5.869], [3.877, 3.89, 10.163], [2.364, 9.515, 6.394], [7.235, 5.285, 6.523], [8.122, 1.052, 13.762], [2.879, 2.654, 10.022], [0.417, 7.882, 9.748], [10.513, 3.618, 11.628], [9.845, 5.558, 13.924], [4.112, 3.984, 8.586], [5.928, 7.349, 8.533], [10.37, 1.303, 6.186], [6.748, 5.728, 10.474], [2.809, 0.369, 11.041], [1.483, 3.366, 7.878], [10.143, 4.286, 14.845], [4.626, 9.109, 10.937], [10.078, 5.019, 12.343], [3.125, 5.186, 10.799], [8.346, 4.826, 5.407], [9.375, 9.035, 20.102], [3.899, 5.113, 22.566], [10.898, -0.138, 22.562], [9.12, 1.595, 20.592], [7.397, 7.64, 22.375], [3.698, 6.419, 18.729], [5.184, -0.119, 16.701], [2.104, 5.065, 18.982], [5.537, 3.67, 20.293], [2.18, 1.164, 20.751], [2.52, 0.421, 15.169], [10.899, 3.639, 23.951], [2.083, 8.962, 20.65], [9.147, 2.345, 24.322], [3.755, 1.205, 18.638], [2.148, 0.976, 22.845], [2.127, 6.383, 20.731], [5.647, 7.598, 24.331], [3.899, 3.637, 23.948], [6.002, 1.806, 15.29], [5.65, 0.974, 22.845], [7.047, 9.4, 19.142], [10.698, 3.961, 18.907], [5.581, 1.101, 20.639], [3.897, 2.386, 22.362], [7.738, 7.101, 16.226], [4.111, 9.227, 19.164], [2.152, 4.785, 24.382], [3.898, -0.141, 22.559], [9.148, 6.231, 22.862], [2.147, 2.345, 24.316], [5.31, 3.985, 16.557], [1.099, 7.45, 16.883], [9.148, 10.042, 24.379], [10.899, 5.115, 22.57], [9.202, 5.37, 18.689], [10.897, 8.894, 23.958], [2.273, -0.177, 19.191], [7.064, 1.557, 18.374], [5.648, 2.344, 24.317], [10.891, 2.39, 22.364], [7.226, 2.44, 20.214], [5.649, 4.784, 24.381], [10.923, 7.857, 20.287], [10.889, 7.642, 22.376], [9.146, 7.599, 24.337], [5.72, 6.912, 20.608], [7.397, 2.388, 22.363], [7.948, 4.162, 19.561], [9.148, 0.978, 22.848], [7.641, 7.891, 20.239], [5.65, 6.226, 22.859], [7.4, 3.637, 23.95], [3.546, 3.741, 18.465], [1.07, 8.992, 18.212], [9.199, 6.464, 20.666], [3.803, 7.627, 20.282], [3.898, 8.893, 23.954], [7.4, 5.113, 22.567], [2.149, 10.04, 24.376], [0.485, 2.404, 20.183], [5.647, 10.04, 24.377], [2.146, 7.598, 24.329], [9.15, 4.786, 24.383], [5.586, 0.043, 18.618], [3.852, 2.619, 20.202], [7.398, 8.892, 23.957], [10.988, 6.537, 18.743], [2.148, 6.228, 22.859], [7.399, -0.14, 22.562], [3.896, 7.638, 22.374], [9.759, 7.381, 16.502], [2.133, 3.685, 20.549], [8.205, 5.075, 16.988], [1.806, 7.315, 11.853], [1.959, 5.652, 16.894], [5.801, 6.67, 16.178], [7.719, 6.941, 18.469], [7.714, 9.111, 16.02], [3.783, 5.474, 15.397], [6.606, 5.664, 12.657], [0.705, 2.195, 14.793], [7.754, 3.192, 15.719], [9.517, 1.608, 16.281], [0.699, 1.084, 18.704], [4.118, 2.066, 16.406], [8.325, 6.15, 14.282], [7.33, 2.036, 11.265], [2.633, 3.308, 15.432], [5.205, 4.833, 13.896], [1.468, 2.857, 12.064], [9.125, 0.015, 17.895], [6.386, -0.225, 14.561], [5.768, 5.226, 18.459]]}, "run_times": ["melt and quench of 2 cells with the learned potential PET-MAD, 64 runs (166 atoms): 2,621 to 6,286 s each on 4 vCPUs (AMD EPYC, Intel Xeon).", "r²SCAN relaxation, 128 runs (166 atoms): 142 to 2,035 s each on 16 vCPUs (AMD EPYC, Intel Xeon).", "HSE06 single point, 4 runs (166 atoms): 445 to 639 s each on 16 vCPUs (AMD EPYC)."]}